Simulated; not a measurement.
{"formula": "Ca5Mg6", "space_group": "C2/m", "property": "Bader charges", "method": {"name": "r²SCAN, with Bader's analysis of the density", "program": "our DFT code", "known_error": "In our tests on over 100 crystals, our DFT code's and VASP's mean charges of an element differed by 0.01 e in the median, and by about 0.3 e at most, in perchlorates, where our DFT code's match a calculation with all the electrons."}, "notes": ["Sites are numbered by element in the order of the structure's list, and are given only where an element's atoms differ by 0.05 e or more.", "A Bader charge is not an oxidation state: in a salt it's usually smaller, and in an alloy it also counts how the atoms share the space.", "Our own script averages the atoms' charges, and gives any maximum of the density on a bond between two like atoms of a non-metal or metalloid to those atoms.", "Electrons between the atoms, as in an electride, count as an atom's unless the density has a maximum there."], "values": {"mean_charges_e": {"Ca": 1.17, "Mg": -0.97}, "charges_of_unlike_sites_e": {"Ca1": 1.21, "Ca2": 1.12, "Ca3": 1.19, "Mg1": -0.78, "Mg2": -1.39, "Mg3": -0.74}, "mean_basin_volumes_Å3": {"Ca": 19.0, "Mg": 40.3}}, "structure": {"cell": {"a": 18.504, "b": 5.535, "c": 6.583, "beta": 90.78}, "sites": [["Ca", "2a", 0, 0, 0], ["Ca", "4i", 0.2615, 0, 0.3246], ["Ca", "4i", 0.3706, 0, 0.8267], ["Mg", "4i", 0.084, 0, 0.4801], ["Mg", "4i", 0.1759, 0, 0.8706], ["Mg", "4i", 0.4477, 0, 0.3087]], "relaxed_in": "r²SCAN", "starting_structure": "a calculated one from the Alexandria database"}, "ground_state": {"method": "r²SCAN", "program": "our DFT code", "energy_above_hull_meV_per_atom": 66, "magnetic_order": "none"}, "run_times": {"this_property": ["Our DFT code, r²SCAN single point with Bader charges (11 atoms, 270 k-points): 14 s on 16 vCPUs (AMD EPYC)."]}}